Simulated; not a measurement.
{"formula": "Ba2InGaO5", "space_group": "Imma", "property": "point defect", "of": {"defect": "La on Ba's site"}, "method": {"name": "r²SCAN supercell at one k-point, searched from several starting structures in PBEsol, relaxed in VASP, given its energies by single points in our DFT code, corrected for its size, and set against HSE06's band edges", "program": "VASP 6.6.1 for the supercells' structures, with our DFT code for their energies, our DFT code for the band edges and the permittivity, and pydefect 0.10.1 for the correction", "known_error": "Twenty donors' levels were 0.15 eV from measured ones on average, but the seven deeper than 0.1 eV were 0.4 off and the worst 1.4; formation energies were 0.5 eV off for Schottky and Frenkel pairs, nearly all in halides, and a like calculation of neutral oxygen vacancies was 0.8 eV off. All those tests but the oxygen vacancies' had VASP's energies for the supercells, and not our DFT code's. The cells weren't relaxed again in our DFT code, which would usually change the energies only slightly."}, "notes": ["Charges from +1 to −1 were calculated, in a supercell of 90 atoms whose images lie 12.2 Å apart. There, at one mean-value k-point, away from Γ, VASP relaxed ten defect structures with PBEsol, and then, with r²SCAN, the best at each charge that the defect held. A relaxation stops, often at its first step in the second functional, once it is predicted to gain under 4 meV more in the first or 8 meV in the second, and that gain is counted. One that runs out of steps may have up to 50 meV left. The size correction (after Kumagai and Oba) uses a static permittivity of 14.2 to 20.0 by axis.", "The remaining notes are on the crystal's structure and ground state.", "The gap of an oxide of Zn, Cd, In or tetravalent Sn in r²SCAN is often half the real one."], "caution": "Some of these results are doubtful; see the notes after them.", "values": {"host_band_gap_eV": 2.91, "stable_charges": [1, 0], "further_charges_may_be_stable": true, "transition_levels": [{"charges": "+1/0", "above_valence_band_eV": 2.89, "below_conduction_band_eV": 0.02, "kind": "shallow donor"}], "formation_energy_with_fermi_level_at_valence_band_top_eV": {"+1": -1.7, "0": 1.19}, "formation_energy_with_fermi_level_in_mid_gap_eV": -0.25, "growth_for_these_energies": {"favours_the_defect": "most", "chemical_potentials_from_elements_at_0_K_eV": {"La": -4.67, "Ba": -2.88}, "in_equilibrium_with": ["elemental In", "solid LaInO₃ from the Materials Project", "solid BaLaGaO₄ from the Materials Project", "solid La₃In₂Ga₃O₁₂ from the Materials Project"]}}, "structure": {"cell": {"a": 5.939, "b": 15.535, "c": 6.136}, "sites": [["Ba", "8h", 0, 0.1191, 0.5057], ["In", "4a", 0, 0, 0], ["Ga", "4e", 0, 0.25, 0.0651], ["O", "4c", 0.25, 0.25, 0.25], ["O", "8g", 0.25, 0.0113, 0.25], ["O", "8h", 0, 0.1459, 0.9296]], "relaxed_in": "r²SCAN", "starting_structure": "a calculated one from the Materials Project"}, "ground_state": {"method": "r²SCAN", "program": "our DFT code", "energy_above_hull_meV_per_atom": 0, "magnetic_order": "none"}, "notes_on_the_results": {"notes": ["Aligned by the mean electrostatic potential, HSE06's valence-band top lies 0.60 eV below r²SCAN's, and its conduction-band bottom 0.23 eV above r²SCAN's, whose gap is 2.08 eV with the supercell's settings. Unless it is said below, a deep level stays put while those edges move, so its depth changes by that edge's shift.", "The formation energies and levels are from single points in our DFT code with r²SCAN, at the same k-point, on the structures that VASP relaxed: the perfect cell's and the defect's at a charge of +1. The elements' energies are our DFT code's too, as the chemical potentials are. The structures, the spins, the orbitals that decide which states count and the band masses are VASP's. So are r²SCAN's own gap and band edges above.", "The level (+1/0) is shallow: no deeper state of its electron was found by a search that began in PBEsol, and a hydrogen-like model with a calculated band mass of 0.29 free-electron masses binds it by roughly 0.015 eV.", "At a charge of +1, it has 9 O at 2.45 to 3.03 Å, where Ba had 9 O at 2.63 to 3.02 Å.", "Where La has a partly filled d or f shell, its levels are less sure, since r²SCAN misplaces such a shell. At a charge of −1 the extra electrons spread widely from each of the search's usual starting structures that settled in PBEsol, whose conduction band lies too low. So four distorted starting structures were relaxed again at a k-point where that band lies 0.89 eV higher. None gave a settled structure with those electrons localised in the gap. A DX centre isn't ruled out.", "O₂ is taken as no richer than at 1000 K and 1 bar, and all else is at 0 K. With the Fermi level less than 1.70 eV above the valence-band top its energy is below zero, so it would form until it had pushed the Fermi level back.", "Only the nearest neighbours are listed, so longer bonds may be left out. HSE06 often makes so wide a gap too narrow, by a few tenths of an eV or, in the widest, by over 2 eV, so levels may lie further from one edge or both than is given, and one just inside the true gap may be missed. The edges' error also passes into the formation energies of charged states, and of those with a shallow or localised carrier.", "The remaining notes are on the crystal's structure and ground state.", "The crystal's relaxation began in space group Ima2 with 18 atoms in the primitive cell, and ended within 0.03 Å of the higher symmetry of space group Imma."]}, "run_times": {"this_property": ["Our DFT code, r²SCAN single point, 4 runs: from 20 s (18 atoms, 32 k-points) to 43 s (18 atoms, 144 k-points) on 4 vCPUs, summing to 2.3 min.", "Our DFT code, HSE06 single point (18 atoms, 32 k-points): 62 s on 16 vCPUs (AMD EPYC).", "Our DFT code, r²SCAN single point with band energies (18 atoms, 64 k-points, bands at 4 k-points): 27 s on 4 vCPUs (AMD EPYC).", "Our DFT code, r²SCAN DFPT Γ-point phonons, permittivity and Born charges with their ground state (18 atoms, 64 k-points, further k-points of its own for the field's response): 2.1 min on 16 vCPUs (Intel Xeon).", "pydefect, finite-size charge corrections, 10 runs: 2 to 4 s each on 4 vCPUs (AMD EPYC), summing to 29 s.", "Its runs, timed or not, include those on the perfect crystal, and any on an element, but not those behind its hull of competing phases."]}}